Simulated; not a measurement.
{"film": "amorphous GeSe", "guest": "Pd", "charge": "0", "method": "Plane-wave PAW DFT in our DFT code, at Γ, in fixed periodic cells with one added atom of the guest. Many starts were proposed by a learned potential, and r²SCAN found every structure here, with a cutoff of 330 eV, coarse grids and a held total spin. Energies are single points at those structures, with a free spin and the program's search for lower electronic states, in r²SCAN, r²SCAN+rVV10 and PBEsol at 570 eV, and in HSE06 and DD-PBE0 at 510 eV. (The cutoffs are smooth, and the program's warnings quote their upper ends, 10% higher.) Another method may prefer another site, spin or path than r²SCAN's. DD-PBE0 is PBE0 with 1/ε∞ of exact exchange, here 0.11. A full shell with a wide gap was tested for a magnetic state only in r²SCAN. There is no spin–orbit coupling, and no thermal or zero-point term. A cell's highest filled and lowest empty Kohn–Sham levels are given where they lie at the guest, shifted for its images, which can put them outside the gap.", "cells": "The film is modelled by 6 periodic cells, with no surface, which were chosen from 10 for a low energy and a wide gap. First a learned NEP potential quenched them from the melt at a median rate of about 0.5 K/ps under 0.3 GPa, and the learned PET-MAD-S 1.6 annealed those. r²SCAN, in an earlier build of our DFT code, then aged each by keeping whichever of over 100 local disturbances lowered it, and r²SCAN+rVV10 relaxed it to zero stress. This record uses 2 of them.", "check_against_measurements": "This film and charge haven't been checked. In the method's main check, which it missed, singly charged ions' barriers in SiO₂ and As₂Se₃ were about a quarter too low. Six looser comparisons were from 56% too low to 31% too high, and four disputed or doubtful measurements were missed by factors of 2 to 9.", "known_errors": "Cells' barriers scatter by a median 21% of their mean. A missed chain leaves a barrier too high, and a missed site too low. Searched twice as hard from another seed, 11 barriers under 2.8 eV moved by a mean of 7% (37% at worst). Higher ones are usually too high: 11 moved by a mean of 12% (39% at worst), mostly downwards. The RPA, at r²SCAN's structures, differed from 113 full shells' barriers by a mean of 4%, and VASP's r²SCAN from 14 barriers by 1%. In cells four times as large, 9 barriers at charge +1 moved by a mean of 1.4%, and 3 other saddles weren't found again. Real films have rarer and deeper traps, and other defects, than a few small cells do.", "film_alone": {"atoms_in_a_cell": {"Ge": 52, "Se": 52}, "density_g_per_cm3": 4.72, "r²SCAN_permittivity_at_Γ_as_a_median_of_three_cells": {"static": 15.19, "optical": 8.98}, "gap_at_Γ_eV": {"r²SCAN": 0.98, "r²SCAN+rVV10": 0.97, "PBEsol": 0.78, "HSE06": 1.33, "DD-PBE0": 1.3}}, "definitions": "A cell's barrier is the highest top on the lowest chain of hops found that takes the guest from its lowest site to a site at least 10 Å away, and counts from the lowest site. The search, in r²SCAN, pulled the guest from the low sites in many directions, ran elastic bands between some of them, converged the saddles that mattered, and relaxed to both sides of each. The other methods were run only at the first site and r²SCAN's one or two highest tops, so they can miss their own highest. It's that atom's own barrier, with no field and no other defect. The charge is the whole cell's, and the barrier has no correction for its images. The film's strain energy is that of its atoms as they stand, with the guest taken away, over the untouched film. Its lasting change compares the last site with the first, each emptied and relaxed. Two of the film's atoms count as bonded up to 0.33 Å over their covalent radii's sum, unless both are Si, Ge, B or P and they share two or more N, O or C neighbours. A bond is listed as broken or made only if their distance also changes by over 0.5 Å, and a metal's contacts with metals, Si or Ge aren't listed.", "this_charge's_mean_energy_over_the_stablest_at_mid-gap_eV": {"r²SCAN": 0.0, "HSE06": 0.0}, "mean_barrier_eV": {"r²SCAN": 1.22, "r²SCAN+rVV10": 1.21, "PBEsol": 1.12, "HSE06": 1.22, "DD-PBE0": 1.14}, "methods_spread_percent_of_r²SCAN's": 8, "methods_agree_on_the_cells'_order": true, "rates": {"about": "log₁₀ of the rate a second of such a move, from each method's mean barrier, with an assumed prefactor of 10¹³ a second, no field, and the film and the charge unchanged. An error of 0.2 eV is 1.5 powers of ten at 400 °C.", "100 °C": {"r²SCAN": -3.5, "r²SCAN+rVV10": -3.3, "PBEsol": -2.1, "HSE06": -3.5, "DD-PBE0": -2.4, "r²SCAN's_slowest_and_fastest_cells": [-3.9, -3.0]}, "400 °C": {"r²SCAN": 3.9, "r²SCAN+rVV10": 3.9, "PBEsol": 4.6, "HSE06": 3.9, "DD-PBE0": 4.5, "r²SCAN's_slowest_and_fastest_cells": [3.6, 4.1]}}, "by_cell": {"cell 1": {"search": "160 pulls and 13 bands met 143 sites and 33 converged saddles, in 10,557 force calls, of which the last 4,463 gained little or nothing.", "barrier_eV": {"r²SCAN": 1.25, "r²SCAN+rVV10": 1.23, "PBEsol": 1.24, "HSE06": 1.37, "DD-PBE0": 1.25}, "r²SCAN": {"lowest_site": {"film's_bonds_changed": {"broken": {"Ge–Ge": 2}, "made": {"Ge–Se": 1}}, "neighbours_Å": "Ge 2.39, Ge 2.47, Ge 2.48, Ge 2.51, Se 2.62", "guest's_Bader_charge_e": -0.32, "cell's_moment_μB": 0, "film's_strain_energy_eV": 1.31, "atoms_within_3.6_Å_of_the_guest_xyz": "Ge -0.93 1.78 1.30; Ge 2.13 1.13 -0.53; Ge 0.83 -2.33 -0.22; Ge -2.07 -1.01 0.98; Se -1.07 0.03 -2.39"}, "highest_top": {"distance_from_the_lowest_site_Å": 7.6, "film's_bonds_changed_since_then": {"broken": {"Ge–Se": 2}, "made": {"Ge–Ge": 2}}, "neighbours_Å": "Se 2.55, Se 2.56, Ge 2.56, Se 2.56", "guest's_Bader_charge_e": -0.04, "cell's_moment_μB": 0, "film's_strain_energy_eV": 0.48, "atoms_within_3.6_Å_of_the_guest_xyz": "Se 2.49 0.33 0.42; Se -0.34 -1.63 -1.94; Ge -2.32 -0.97 -0.48; Se -1.80 0.88 1.60; Ge 0.92 -3.04 -0.35; Ge -1.26 -1.13 2.79; Se -1.53 -2.84 1.16; Ge 2.91 -0.12 -1.83; Se -1.39 1.81 -2.67"}, "hops": [{"top_eV": 0.38, "neighbours_at_the_top_Å": "Ge 2.42, Ge 2.44, Ge 2.46, Ge 2.50, Ge 3.01", "next_site_eV": 0.19, "neighbours_there_Å": "Ge 2.35, Ge 2.41, Ge 2.44, Ge 2.60, Ge 2.61", "guest_moves_Å": 1.2, "film's_largest_move_Å": 1.2, "lesser_sites_passed": 1}, {"top_eV": 1.09, "neighbours_at_the_top_Å": "Ge 2.47, Se 2.51, Ge 2.51, Se 2.53, Ge 2.98", "next_site_eV": 0.75, "neighbours_there_Å": "Ge 2.34, Se 2.48, Se 2.48, Se 2.68", "guest_moves_Å": 4.3, "film's_largest_move_Å": 1.0, "lesser_sites_passed": 2}, {"top_eV": 1.25, "neighbours_at_the_top_Å": "Se 2.55, Se 2.56, Ge 2.56, Se 2.56", "next_site_eV": 0.88, "neighbours_there_Å": "Ge 2.51, Se 2.53, Se 2.54, Ge 2.67", "guest_moves_Å": 2.7, "film's_largest_move_Å": 1.6, "lesser_sites_passed": 4}, {"top_eV": 1.22, "neighbours_at_the_top_Å": "Ge 2.45, Ge 2.50, Se 2.53, Se 2.59, Se 2.65, Ge 2.97", "next_site_eV": 0.87, "neighbours_there_Å": "Ge 2.42, Ge 2.44, Ge 2.50, Se 2.57, Se 2.61", "guest_moves_Å": 2.3, "film's_largest_move_Å": 1.1, "lesser_sites_passed": 3}, {"top_eV": 1.02, "neighbours_at_the_top_Å": "Ge 2.39, Ge 2.42, Se 2.52, Se 2.52, Ge 2.90", "next_site_eV": 0.99, "neighbours_there_Å": "Ge 2.37, Ge 2.41, Se 2.49, Se 2.55", "guest_moves_Å": 0.4, "film's_largest_move_Å": 0.8}], "film's_bonds_changed_at_the_end": {"broken": {"Ge–Se": 2}, "made": {"Ge–Se": 3, "Ge–Ge": 2}}, "lasting_change_in_the_film_eV": 0.15}}, "cell 2": {"search": "184 pulls and 8 bands met 125 sites and 30 converged saddles, in 8,960 force calls, of which the last 3,820 gained little or nothing.", "barrier_eV": {"r²SCAN": 1.19, "r²SCAN+rVV10": 1.19, "PBEsol": 0.99, "HSE06": 1.08, "DD-PBE0": 1.03}, "r²SCAN": {"lowest_site": {"film's_bonds_changed": {"broken": {"Ge–Se": 2}, "made": {"Ge–Se": 1}}, "neighbours_Å": "Ge 2.37, Ge 2.50, Ge 2.58, Se 2.61, Se 2.64, Se 2.92", "guest's_Bader_charge_e": -0.2, "cell's_moment_μB": 0, "film's_strain_energy_eV": 1.1, "atoms_within_3.6_Å_of_the_guest_xyz": "Ge -0.07 1.60 -1.75; Ge 1.41 -0.97 -1.82; Ge 2.08 1.14 1.01; Se 0.05 -1.61 2.06; Se -1.40 1.71 1.45; Se -2.23 -1.42 -1.23"}, "highest_top": {"distance_from_the_lowest_site_Å": 3.9, "film's_bonds_changed_since_then": {"broken": {"Ge–Se": 2}, "made": {"Ge–Se": 3}}, "neighbours_Å": "Ge 2.48, Ge 2.52, Se 2.53, Se 2.65, Ge 2.65, Se 2.75, Ge 2.86", "guest's_Bader_charge_e": -0.14, "cell's_moment_μB": 0, "film's_strain_energy_eV": 0.47, "atoms_within_3.6_Å_of_the_guest_xyz": "Ge -1.95 1.53 0.08; Ge 0.93 -1.05 2.09; Se 2.41 0.45 0.65; Se -1.84 -0.39 1.86; Ge 0.47 2.26 -1.30; Se -2.14 -0.28 -1.71; Ge 0.44 -2.81 0.27; Ge 3.17 -0.03 -1.64; Se 1.45 0.89 -3.14"}, "hops": [{"top_eV": 1.15, "neighbours_at_the_top_Å": "Se 2.48, Ge 2.52, Ge 2.58, Se 2.68, Ge 2.73, Se 2.82, Ge 3.06, Ge 3.09", "next_site_eV": 1.01, "neighbours_there_Å": "Se 2.48, Ge 2.53, Se 2.56, Ge 2.65, Ge 2.67, Ge 2.84, Se 3.12", "guest_moves_Å": 3.6, "film's_largest_move_Å": 1.0, "lesser_sites_passed": 1}, {"top_eV": 1.19, "neighbours_at_the_top_Å": "Ge 2.48, Ge 2.52, Se 2.53, Se 2.65, Ge 2.65, Se 2.75, Ge 2.86", "next_site_eV": 0.71, "neighbours_there_Å": "Ge 2.44, Ge 2.45, Se 2.52, Se 2.54, Ge 2.57", "guest_moves_Å": 1.6, "film's_largest_move_Å": 1.0}, {"top_eV": 0.92, "neighbours_at_the_top_Å": "Ge 2.42, Ge 2.47, Se 2.52, Ge 2.67, Se 2.80, Se 2.82", "next_site_eV": 0.66, "neighbours_there_Å": "Ge 2.43, Ge 2.45, Se 2.51, Se 2.56", "guest_moves_Å": 1.6, "film's_largest_move_Å": 0.8}, {"top_eV": 0.95, "neighbours_at_the_top_Å": "Se 2.53, Se 2.53, Ge 2.58, Ge 2.79, Se 2.91, Ge 3.03, Ge 3.07", "next_site_eV": 0.74, "neighbours_there_Å": "Se 2.38, Se 2.52, Ge 2.55, Ge 2.60, Ge 2.84", "guest_moves_Å": 1.8, "film's_largest_move_Å": 0.9, "lesser_sites_passed": 1}, {"top_eV": 0.96, "neighbours_at_the_top_Å": "Se 2.39, Ge 2.43, Ge 2.50, Se 2.53, Se 2.95, Ge 3.15", "next_site_eV": 0.93, "neighbours_there_Å": "Ge 2.46, Se 2.46, Ge 2.59, Se 2.67, Se 2.67, Ge 3.18", "guest_moves_Å": 2.7, "film's_largest_move_Å": 0.6, "lesser_sites_passed": 2}], "film's_bonds_changed_at_the_end": {"broken": {"Ge–Se": 1}, "made": {"Ge–Se": 2}}, "lasting_change_in_the_film_eV": 0.0}}}, "doubts": ["Some of these results are doubtful; see the notes after them."], "notes_on_the_results": {"doubts": ["At the highest top in cell 1, the program questions the state or energy in DD-PBE0 (gap_may_close)."]}, "run_times": ["further relaxations at one charge, in r²SCAN at the searches' cutoff, in our DFT code, 2 runs (105 atoms): 152 to 162 s each on one H100.", "a stretch of the search for hops, in r²SCAN at the searches' cutoff, in our DFT code, 2 runs (105 atoms): 1,288 to 1,480 s each on one H100.", "bands that could complete a lower chain, in r²SCAN at the searches' cutoff, in our DFT code (105 atoms): 104 s on one H100.", "single points in r²SCAN, with the search for lower states, in our DFT code, 7 runs (104 to 105 atoms): 393 to 2,290 s each on 8 vCPUs (AMD EPYC 9755).", "single points in r²SCAN, then r²SCAN+rVV10, then PBEsol, with the search for lower states, in our DFT code, 6 runs (105 atoms): 680 to 1,031 s each on 8 vCPUs (AMD EPYC 9755).", "single points in HSE06, then DD-PBE0, with the search for lower states, in our DFT code, 6 runs (105 atoms): 48 to 57 s each on one H100.", "relaxations of the film with the guest taken out, in r²SCAN at the searches' cutoff, in our DFT code, 2 runs (104 atoms): 624 to 661 s each on 4 vCPUs (AMD EPYC 9755)."]}